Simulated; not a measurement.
{"formula": "BaUCl6", "space_group": "R-3", "property": "magnetic ground state among collinear orders", "method": {"name": "r²SCAN+U (U = 1 eV on uranium)", "program": "dft", "known_error": "On oxides and halides of Ce and uranium we have tested it on only two measured magnets, which are too few to give its error."}, "notes": ["The moments are spins alone, and a site's is that within a sphere whose radius is about 0.4 of its atom's shortest bond.", "The values with spin–orbit coupling rest on a further run, with no atom moved and the spins started along c. All the others leave it out. A small change in an actinide's spin doesn't show that the coupling matters little.", "The moments on uranium are the spins alone, without the orbital moment, which opposes the spin and is usually as large or larger. The real moments on uranium, and their order, may be quite different, or they may vanish.", "In our tests on UO₂, CeO₂ and CeF₃, the gap in r²SCAN+U was about 1 to 3 eV too narrow (against the measured gaps in Chen and Kaltsoyannis, J. Phys. Chem. C 126, 11426, 2022; Lukens et al., Chemical Science, 2023; and Itoh et al., Journal of Luminescence, 2009).", "With spin–orbit coupling a gap in r²SCAN+U is usually too narrow, so it needn't be nearer the real one than the gap without."], "caution": "Some of these results are doubtful; see the notes after them.", "values": {"magnetic_order": "ferromagnetic", "kind_of_order_is_decided_in_this_method": false, "net_moment_μB_per_formula_unit": 2.0, "magnetisation_T": 0.086, "site_moments_μB": {"U": 1.89}, "with_spin_orbit": {"sizes_of_spin_moments_μB": {"U": 1.78}, "net_spin_moment_μB_per_formula_unit": 1.9}, "without_it_on_the_same_k_points": {"sizes_of_spin_moments_μB": {"U": 1.89}, "net_spin_moment_μB_per_formula_unit": 2.0}, "list_of_orders": [{"order": "spins opposed in 2/3 of the U–U pairs at 6.87 Å and 2/3 at 7.74 Å", "energy_meV_per_magnetic_atom": -0.3}, {"order": "spins opposed in none of the U–U pairs at 6.87 Å and all at 7.74 Å", "energy_meV_per_magnetic_atom": -0.3}, {"order": "spins opposed in 2/3 of the U–U pairs at 6.87 Å and 1/3 at 7.74 Å", "energy_meV_per_magnetic_atom": -0.3}, {"order": "parallel spins", "energy_meV_per_magnetic_atom": 0}]}, "structure": {"cell": {"a": 6.872, "c": 19.933}, "sites": [["Ba", "3a", 0, 0, 0], ["U", "3b", 0, 0, 0.5], ["Cl", "18f", 0.0318, 0.3256, 0.4223]], "relaxed_in": "r²SCAN+U (U = 1 eV on uranium)", "starting_structure": "a calculated one from the Alexandria database"}, "ground_state": {"method": "r²SCAN+U", "program": "dft", "energy_above_hull_meV_per_atom": 34}, "notes_on_the_results": {"notes": ["By their coarse meshes of k-points, the list's energies can be several meV off.", "The lowest orders that were compared lie within 1 meV per magnetic atom of each other, so in this method the crystal would order only below about 10 K, if at all, unless other pairs of spins couple more strongly.", "The magnetic order is undecided, since the lowest states are too close to rank with confidence. One of them has opposed spins and no net moment, and the values are for another.", "This is the lowest state found from five collinear starts. The list's distances and energies, per U, are from rougher runs with fewer k-points, on the structure relaxed from parallel spins. With the full k-points, and relaxed only where that promised a gain, the best other state lies within 0.1 meV per U of it. In the rougher runs, an opposed order at −0.3 meV per U has a gap in r²SCAN+U that is 0.06 eV wider than parallel spins'. The list leaves out the state without moments, which lies at +1199.", "The electrons with a U may settle in several states, and this is the lowest that a search found in this cell."]}}